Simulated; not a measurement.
{"formula": "Zr5Sn2C3", "space_group": "R-3m", "property": "relaxed structure and formation energy", "method": {"name": "r²SCAN", "program": "dft", "known_error": "On alloys and other crystals with few anions or none in our tests, it missed measured formation enthalpies by 0.05 eV per atom and volumes by 1.5% on average. Its competing phases and elements may have used one too. Put on one zero, their energies agreed within 0.13 meV per atom in nine of ten, but about one magnetic run in fifty ended in another state."}, "notes": ["A learned potential took the relaxation's first steps, and DFT finished it. No distortion of lower symmetry was looked for, except any that an order of spins or orbitals brings, so the crystal may be unstable against one.", "The values with spin–orbit coupling rest on a further run, with no atom moved. All the others leave it out.", "The hull is built from a list of measured and predicted phases of these elements, in the same method. Most of those were relaxed by a learned potential and then loosely by DFT, which in a few left the potential's cell as it was.", "In our tests the cohesive energies of 22 transition metals missed by 0.4 eV per atom on average, and a compound carries its elements' errors in proportion.", "The states at the Fermi level are averaged over about 0.1 eV.", "A label such as Zr1 counts that element's sites, in the structure's order.", "Our list of phases has no other structure of this formula, so none was compared.", "r²SCAN puts grey tin, the reference for Sn, about 0.1 eV per atom too far below white tin, the metal (against the real difference in Mehl et al., arXiv:2010.07168). So a metal's formation energy can be about 0.1 eV too high for each Sn atom, as our fit to measured intermetallics also finds, with a wide scatter. That changes its energy above the hull only where elemental Sn is a competing phase."], "structure": {"cell": {"a": 3.376, "c": 51.924}, "sites": [["Zr", "3a", 0, 0, 0], ["Zr", "6c", 0, 0, 0.1905], ["Zr", "6c", 0, 0, 0.2838], ["Sn", "6c", 0, 0, 0.0961], ["C", "3b", 0, 0, 0.5], ["C", "6c", 0, 0, 0.3603]], "relaxed_in": "r²SCAN", "before_relaxation": {"source": "a calculated one, made by putting other elements into a structure from the Materials Project or the Crystallography Open Database and relaxing it with the learned potential PET-OMat", "space_group": "R-3m", "cell": {"a": 3.379, "c": 52.092}, "sites": [["Zr", "3a", 0, 0, 0], ["Zr", "6c", 0, 0, 0.1905], ["Zr", "6c", 0, 0, 0.2841], ["Sn", "6c", 0, 0, 0.0962], ["C", "3b", 0, 0, 0.5], ["C", "6c", 0, 0, 0.3604]]}}, "values": {"formation_energy_eV_per_atom": -0.924, "energy_above_hull_meV_per_atom": 0, "cohesive_energy_eV_per_atom": 6.71, "band_gap_eV": 0.0, "states_at_fermi_level_per_eV_per_atom": 0.27, "unenhanced_sommerfeld_coefficient_mJ_per_K2_per_mol_of_atoms": 0.65, "density_g_per_cm3": 7.09, "volume_Å3_per_atom": 17.08, "magnetic_order": "none", "formation_energy_with_spin_orbit_eV_per_atom": -0.925, "band_gap_with_spin_orbit_eV": 0.0, "states_at_fermi_level_with_spin_orbit_per_eV_per_atom": 0.27, "dimensions_of_bonding": 3, "is_polar": false, "nearest_neighbours_Å": {"Zr–C": 2.27, "Zr–Sn": 3.1}, "neighbours": {"Zr1": "6 C at 2.40 Å and 12 Zr (6 at 3.23 and 6 at 3.38 Å) [ZrC₆ octahedron]", "Zr2": "3 C at 2.31 Å, 3 Sn at 3.11 Å and 9 Zr (3 at 3.15 and 6 at 3.38 Å)", "Zr3": "3 C at 2.27 Å, 3 Sn at 3.10 Å and 9 Zr (3 at 3.23 and 6 at 3.38 Å)", "Sn": "6 Zr (3 at 3.10 and 3 at 3.11 Å) and 6 Sn at 3.38 Å [anticuboctahedron]", "C1": "6 Zr at 2.31 Å [CZr₆ octahedron, angles 86 to 94°]", "C2": "6 Zr (3 at 2.27 and 3 at 2.40 Å) [CZr₆ octahedron, angles 87 to 96°]"}, "lowest_mixture_of_other_formulas": [{"formula": "Zr3SnC2", "space_group": "P6_3/mmc", "share_of_atoms": 0.6, "formation_energy_eV_per_atom": -0.951, "structure_is_by_analogy": true}, {"formula": "Zr2SnC", "space_group": "P6_3/mmc", "share_of_atoms": 0.4, "formation_energy_eV_per_atom": -0.879, "structure_is_from": "the Materials Project"}], "energy_above_that_mixture_meV_per_atom": -2}, "notes_on_the_results": {"notes": ["Through its 6 C, Zr1 shares edges with 12 Zr, and corners with 6 Zr (Zr–C–Zr 175°). Through their 3 C, Zr2 and Zr3 each share edges with 3 Zr, and corners with 9 Zr (Zr–C–Zr 94 to 180°). That count leaves out Sn.", "The formation energy is relative to ω-Zr (lower in r²SCAN than its usual form), grey Sn and graphite.", "No lower state came from starting with parallel spins.", "Its electrons could fill whole bands, but these overlap the next by at least 1.56 eV."]}, "run_times": {"relaxation_and_ground_state": ["r²SCAN single point, 5 runs (10 atoms): from 7 s (256 k-points, spin-polarised, light settings) to 17 s (256 k-points, light settings) on 4 vCPUs, summing to 53 s.", "r²SCAN relaxation (10 atoms, 242 k-points, 5 steps): 9 s on 4 vCPUs (AMD EPYC 9R45).", "r²SCAN single point with band energies (10 atoms, 361 k-points, bands at 148 k-points): 18 s on 4 vCPUs (Intel Xeon 6975P-C).", "r²SCAN single point with density of states (10 atoms, 169 k-points, 1,352-point k-mesh for the density of states): 10 s on 4 vCPUs (Intel Xeon 6975P-C).", "r²SCAN+SOC single point with density of states (10 atoms, 169 k-points, 1,352-point k-mesh for the density of states): 76 s on 4 vCPUs (Intel Xeon Platinum 8375C).", "Together these used 11 vCPU-minutes."]}}